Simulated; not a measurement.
{"formula": "LaSiP3", "space_group": "P2_1/c", "property": "quasiparticle band gap", "method": {"name": "G₀W₀ from r²SCAN, without phonons or spin–orbit coupling, but for the values that name the coupling", "program": "dft", "known_error": "In our tests on 44 semiconductors without heavy atoms, none an oxide, G₀W₀ from r²SCAN missed the measured band gap by 0.15 eV on average, and was more often too wide."}, "notes": ["For the gap with spin–orbit coupling, each band edge is moved as the coupling moves it in r²SCAN.", "The DFT code gives the quasiparticle levels, and our own scripts extrapolate them in plane waves and k-points and interpolate them onto a denser mesh of k-points.", "Coordinates of k are in the reciprocal axes of the conventional cell."], "caution": "Some of these results are doubtful; see the notes after them.", "structure": {"cell": {"a": 4.359, "b": 12.88, "c": 7.904, "beta": 93.62}, "sites": [["La", "4e", 0.1724, 0.1876, 0.0402], ["Si", "4e", 0.4724, 0.5542, 0.82], ["P", "4e", 0.1601, 0.058, 0.4555], ["P", "4e", 0.3213, 0.7099, 0.7429], ["P", "4e", 0.3321, 0.526, 0.3986]], "relaxed_in": "r²SCAN", "starting_structure": "a calculated one from the Open Quantum Materials Database"}, "values": {"band_gap_eV": 1.42, "gap_type": "indirect", "valence_top_at": "zone-boundary point k = (0.5, 0.5, −0.5)", "conduction_bottom_at": "Γ", "least_direct_gap_eV": 1.56, "least_direct_gap_at": "near k = (0.3, 0, 0.18)", "numerical_error_eV": 0.06, "quasiparticle_weight_at_valence_top": 0.76, "quasiparticle_weight_at_conduction_bottom": 0.78, "gap_between_the_same_states_in_r²SCAN_eV": 0.96, "gap_between_the_same_states_with_bare_exchange_eV": 6.1, "band_gap_with_spin_orbit_eV": 1.42, "least_direct_gap_with_spin_orbit_eV": 1.56}, "ground_state": {"method": "r²SCAN", "program": "dft", "energy_above_hull_meV_per_atom": 5, "band_gap_eV": 0.96, "magnetic_order": "none"}, "notes_on_the_results": {"notes": ["Those differ slightly, which adds to the error of any difference between the runs, and can by itself fail a check.", "On 24 k-points, with the screening and the empty bands cut off at 100 eV, G₀W₀'s gap is an unconverged 1.34 eV. Extrapolating the mesh, from 12 and 24 points, changes that by −0.01 eV. Extrapolating the basis, by runs with harder PAW files and cutoffs of up to 260 eV on a coarser mesh, and by a remainder that is fitted to higher cutoffs in small cells, changes it by +0.09 eV. The numerical error is about ±0.06 eV, mostly from the basis.", "Spin–orbit coupling changes r²SCAN's gap by under 0.02 eV.", "The remaining notes are on the crystal's structure and ground state.", "The crystal lies 5 meV per atom above another structure of this formula, one from the Materials Project in space group Pna2_1."]}, "run_times": {"this_property": ["G₀W₀@r²SCAN quasiparticle energies with their ground state, 2 runs (20 atoms, 1,066 bands, 100 eV screening cutoff): 67 s (12 k-points) and 2.7 min (24 k-points) on 16 vCPUs (AMD EPYC).", "G₀W₀@r²SCAN quasiparticle energies with their ground state (20 atoms, 2 k-points, 1,066 bands, 100 eV screening cutoff): 24 s on 4 vCPUs (AMD EPYC).", "G₀W₀@r²SCAN quasiparticle energies with their ground state (20 atoms, 2 k-points, 1,142 bands, 105 eV screening cutoff): 5.2 min on 4 vCPUs (AMD EPYC).", "G₀W₀@r²SCAN quasiparticle energies with their ground state (20 atoms, 2 k-points, 2,191 bands, 165 eV screening cutoff): 6.6 min on 16 vCPUs (AMD EPYC).", "G₀W₀@r²SCAN quasiparticle energies with their ground state (20 atoms, 2 k-points, 4,276 bands, 260 eV screening cutoff): 16 min on 60 vCPUs (Intel Xeon).", "r²SCAN single point with band energies (20 atoms, 56 k-points, bands at 15 k-points): 11 s on 16 vCPUs (AMD EPYC).", "r²SCAN single point with band energies (20 atoms, 56 k-points, bands at 1 k-point): 16 s on 4 vCPUs (AMD EPYC).", "r²SCAN+SOC single point with band energies (20 atoms, 36 k-points, with a search for the band edges over many further k-points): 24 s on 16 vCPUs (AMD EPYC).", "Together these used 19 vCPU-hours."]}}